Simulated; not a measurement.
{"material": "amorphous SiO₂/largely crystalline HfO₂ with an oxide layer of 75% Mg and 25% B", "family": "dipole layers between amorphous silica and largely crystalline hafnia", "design": {"dopant": "Mg", "codopant": "B", "share": 25}, "added_cations_1e14_per_cm2": {"B": 1.81, "Mg": 5.44}, "method": "Learned potentials made this structure. NEP89 quenched the two films, and PET-MAD relaxed them, and then, with every mass set to 25 u, melted the middle of the stack at 5000 K, held it at 3200 K for 4.5 ps, cooled it to 1400 K in 9 ps and then to 100 K, and relaxed it. r²SCAN at 500 eV (PAW, Γ point, dipole correction) then relaxed it for up to 12 steps, towards 0.12 eV/Å. Atoms tagged 0 stayed where the potentials put them, and those tagged 2 moved as one body. The undoped stacks' and crystalline oxides' values were calculated beforehand in the DFT code, with the same PAW files. A threshold shift is the vacuum step of a blank, which is the same stack with a layer of HfO₂, less this stack's.", "check_against_measurements": "This method missed its check: for six elements, differences between mean shifts were 0.32 V off, where 0.25 was allowed and predicting no change gives 0.44. That supports a large change's direction, and not its size. The other quantities are unchecked.", "limits": "There is no silicon channel, gate metal or fixed charge, and the layer was put at the interface by hand. The potentials have no explicit long-range electrostatics. PET-MAD's energies favour large dipoles more than r²SCAN's do, so it probably exaggerates differences between layers. The slab's free faces can set its gap. The melt's height is fixed by an assumed volume for each oxide, which the added thickness mostly repeats.", "note": "This is one small glass. Its step scatters from glass to glass by 0.6 to 1.2 V, depending on the layer, so only the mean of many is a prediction. A state's shares are as the DFT code divides it among the atoms, and another division would give other shares.", "zero_of_the_shifts": "The blank only adds HfO₂ to HfO₂, which should shift nothing, yet its vacuum step lies 0.26 ± 0.05 V from that of the stack with no layer, for an unknown cause. So the zero of these shifts is unsure by about that much, and those from the blank were mostly more negative than the measured ones. This layer's mean shift is negative from the blank and positive from the stack with no layer, so the calculation doesn't show which way it moves a threshold.", "threshold_shift_of_all_cells_V": {"mean": -0.248, "standard_error": 0.075, "cells": 127, "mean_from_the_stack_with_no_layer": 0.017}, "r2SCAN": {"vacuum_step_hafnia_less_silica_eV": -0.272, "slab_gap_eV": 3.996, "highest_filled_state_shares": {"O": 0.96, "Si": 0.0, "Hf": 0.04, "B": 0.0, "Mg": 0.0}, "lowest_empty_state_shares": {"O": 0.63, "Si": 0.12, "Hf": 0.11, "B": 0.01, "Mg": 0.13}, "threshold_shift_V": -1.373, "largest_force_left_eV_per_angstrom": 0.072, "dopants": {"B": {"effective_coordination_number": 2.97, "oxygen_bond_angstrom": 1.38, "share_of_its_oxygens_on_Si": 0.0, "share_of_its_oxygens_on_Hf": 0.67}, "Mg": {"effective_coordination_number": 4.2, "oxygen_bond_angstrom": 2.032, "share_of_its_oxygens_on_Si": 0.48, "share_of_its_oxygens_on_Hf": 0.57}}, "Si_O_Si_bridges": 44, "oxygens_on_one_Si": 9, "O_O_bonds": 0}, "structure_from_the_learned_potentials": {"cell_angstrom": [10.5, 10.5, 28.0], "elements": "O O O O O O Si Si Si O O O Si O Si Si Si Si O O O O O Si O O O Si O O Si O O O Si O O O Si O O Si O O O O O Si Si O Si O O O O O Si O O Si O Si O Si Si Si O O Si O O O O Hf Hf O Hf Hf O O Hf O O O Hf O O O O O O O Hf O Hf O O O O O Hf Hf O O O Hf Hf Hf O Hf O Hf O O O Hf O Hf O O O O O Hf O O O O O Hf O O Hf O Hf O O O Hf O O Hf Hf O O B O O O Mg B Mg O Mg Mg O Mg O Mg O O", "tags": "11001100000011010001100001110101101101101100000100001011100001010101011112222112122221212122212121222122211211112112121221211112221211111111221211111111111111111", "positions_angstrom": [[0.022, 5.487, 12.51], [3.519, 5.58, 10.698], [2.245, 6.961, 5.899], [9.739, 0.756, 5.112], [1.145, 1.225, 11.077], [9.011, 8.639, 14.596], [4.377, 3.445, 6.68], [8.325, 4.834, 6.46], [2.793, 5.748, 6.827], [3.972, 4.904, 6.048], [1.731, 2.239, 8.75], [9.006, 8.667, 5.44], [6.316, 0.384, 11.985], [3.938, 0.091, 9.835], [6.05, 4.673, 8.688], [7.76, 8.536, 13.495], [5.438, 9.182, 6.516], [8.047, 7.608, 6.237], [8.058, 1.578, 6.883], [2.962, 3.097, 11.033], [4.09, 8.011, 10.352], [2.16, 9.079, 7.649], [0.265, 2.458, 6.689], [9.608, 6.411, 8.471], [4.755, 3.789, 8.24], [6.98, 3.749, 9.637], [10.379, 3.517, 16.856], [0.848, 10.13, 11.245], [3.973, 8.956, 5.841], [8.384, 4.182, 11.726], [6.451, 1.424, 6.76], [6.412, 10.366, 10.425], [5.542, 3.322, 14.851], [10.213, 9.863, 7.319], [9.819, 4.828, 11.198], [0.34, 3.68, 10.6], [1.187, 9.284, 5.242], [5.644, 6.099, 9.312], [6.254, 1.897, 14.582], [9.506, 5.06, 7.573], [9.533, 5.929, 10.02], [3.893, 4.286, 11.656], [5.422, 9.258, 8.159], [1.712, 4.614, 7.299], [3.032, 2.526, 6.566], [6.487, 8.022, 6.11], [5.645, 2.652, 6.048], [4.116, 6.593, 9.571], [9.346, 2.083, 6.023], [3.34, 6.514, 8.14], [2.411, 8.58, 6.113], [6.914, 4.845, 7.307], [4.753, 9.913, 12.244], [8.411, 7.38, 7.846], [0.481, 9.502, 9.784], [10.301, 10.011, 12.452], [1.556, 2.605, 10.346], [0.404, 7.352, 8.242], [8.251, 6.157, 5.523], [1.647, 2.975, 7.321], [6.047, 0.08, 5.957], [3.766, 9.465, 11.007], [5.942, 1.275, 8.293], [7.033, 3.393, 11.214], [10.173, 9.781, 5.698], [5.43, 0.025, 9.153], [8.738, 3.546, 5.539], [7.39, 1.828, 11.626], [0.667, 8.96, 8.263], [3.412, 4.832, 13.101], [8.373, 7.314, 12.653], [5.599, 1.395, 13.133], [5.563, 9.203, 19.178], [2.027, 4.394, 21.356], [9.024, 4.388, 21.362], [0.275, 0.253, 21.064], [0.28, 6.978, 22.457], [7.528, 8.226, 18.724], [1.172, 8.773, 16.638], [7.278, 5.503, 21.077], [0.381, 9.516, 14.907], [7.278, 0.254, 21.071], [5.529, 5.834, 22.888], [0.259, 2.974, 20.873], [3.776, 1.725, 22.457], [9.076, 9.362, 19.089], [2.025, 0.585, 22.874], [8.302, 6.59, 18.119], [5.524, 3.022, 22.841], [2.014, 4.291, 19.157], [2.035, 8.278, 22.82], [3.794, 8.227, 20.868], [0.271, 1.726, 22.456], [5.482, 5.896, 16.56], [3.785, 6.98, 22.456], [4.208, 8.916, 16.806], [9.031, 8.275, 22.834], [3.026, 6.844, 18.07], [2.031, 5.838, 22.88], [2.019, 3.024, 22.823], [5.53, 9.639, 21.352], [9.175, 5.183, 17.01], [9.027, 0.58, 22.882], [3.78, 0.254, 21.062], [5.535, 8.276, 22.832], [7.185, 3.172, 18.76], [5.645, 0.022, 17.354], [5.53, 4.389, 21.364], [3.824, 0.443, 18.168], [2.03, 6.921, 16.192], [3.525, 7.235, 14.812], [3.669, 4.689, 18.084], [5.522, 0.579, 22.88], [9.687, 1.442, 18.684], [0.165, 6.167, 16.026], [7.274, 1.726, 22.464], [6.798, 8.848, 16.938], [9.026, 9.639, 21.355], [7.67, 3.753, 16.92], [9.033, 5.832, 22.886], [3.784, 2.975, 20.875], [1.848, 9.489, 19.237], [3.782, 5.502, 21.072], [0.192, 10.302, 18.206], [6.737, 1.362, 18.212], [5.542, 4.292, 19.106], [10.018, 0.164, 16.348], [9.018, 3.023, 22.84], [7.272, 2.972, 20.879], [2.028, 9.644, 21.348], [8.345, 5.556, 15.137], [0.276, 5.5, 21.071], [3.548, 8.687, 18.722], [0.226, 1.545, 14.238], [0.36, 3.016, 18.735], [9.064, 4.146, 19.144], [2.047, 0.004, 14.306], [6.356, 8.127, 14.152], [9.698, 6.568, 14.01], [1.039, 7.59, 14.126], [0.274, 8.225, 20.871], [7.282, 6.98, 22.463], [5.312, 7.633, 15.745], [7.284, 8.224, 20.874], [3.683, 2.728, 17.565], [3.081, 1.581, 17.986], [2.661, 2.194, 14.227], [5.444, 0.752, 15.47], [2.82, 4.97, 16.269], [9.041, 1.034, 12.995], [1.6, 1.357, 14.24], [3.537, 3.807, 14.832], [2.277, 9.376, 11.634], [2.57, 6.639, 13.19], [9.48, 2.02, 15.86], [7.512, 10.031, 12.788], [6.638, 4.696, 15.593], [5.507, 3.877, 11.695], [3.939, 0.511, 13.928], [7.876, 1.821, 14.593], [1.704, 1.487, 18.174]]}, "structure_after_r2SCAN": {"cell_angstrom": [10.5, 10.5, 28.0], "elements": "O O O O O O Si Si Si O O O Si O Si Si Si Si O O O O O Si O O O Si O O Si O O O Si O O O Si O O Si O O O O O Si Si O Si O O O O O Si O O Si O Si O Si Si Si O O Si O O O O Hf Hf O Hf Hf O O Hf O O O Hf O O O O O O O Hf O Hf O O O O O Hf Hf O O O Hf Hf Hf O Hf O Hf O O O Hf O Hf O O O O O Hf O O O O O Hf O O Hf O Hf O O O Hf O O Hf Hf O O B O O O Mg B Mg O Mg Mg O Mg O Mg O O", "tags": "11001100000011010001100001110101101101101100000100001011100001010101011112222112122221212122212121222122211211112112121221211112221211111111221211111111111111111", "positions_angstrom": [[0.068, 5.509, 12.447], [3.487, 5.5, 10.622], [2.245, 6.961, 5.899], [9.739, 0.756, 5.112], [1.082, 1.221, 11.063], [8.763, 8.538, 14.466], [4.377, 3.445, 6.68], [8.325, 4.834, 6.46], [2.793, 5.748, 6.827], [3.972, 4.904, 6.048], [1.731, 2.239, 8.75], [9.006, 8.667, 5.44], [6.175, 0.364, 11.935], [3.874, 0.068, 9.787], [6.05, 4.673, 8.688], [7.546, 8.466, 13.336], [5.438, 9.182, 6.516], [8.047, 7.608, 6.237], [8.058, 1.578, 6.883], [3.006, 3.007, 10.99], [4.008, 7.98, 10.322], [2.16, 9.079, 7.649], [0.265, 2.458, 6.689], [9.608, 6.411, 8.471], [4.755, 3.789, 8.24], [7.002, 3.757, 9.616], [10.109, 3.534, 16.61], [0.764, 10.133, 11.222], [3.973, 8.956, 5.841], [8.423, 4.145, 11.702], [6.451, 1.424, 6.76], [6.344, 10.349, 10.395], [5.265, 3.288, 14.718], [10.213, 9.863, 7.319], [9.848, 4.802, 11.162], [0.388, 3.689, 10.566], [1.187, 9.284, 5.242], [5.642, 6.097, 9.315], [5.992, 1.891, 14.41], [9.506, 5.06, 7.573], [9.538, 5.916, 10.007], [3.881, 4.242, 11.62], [5.422, 9.258, 8.159], [1.712, 4.614, 7.299], [3.032, 2.526, 6.566], [6.487, 8.022, 6.11], [5.645, 2.652, 6.048], [4.104, 6.56, 9.568], [9.346, 2.083, 6.023], [3.34, 6.514, 8.14], [2.411, 8.58, 6.113], [6.914, 4.845, 7.307], [4.652, 9.88, 12.188], [8.411, 7.38, 7.846], [0.421, 9.505, 9.759], [10.161, 9.995, 12.376], [1.57, 2.578, 10.343], [0.404, 7.352, 8.242], [8.251, 6.157, 5.523], [1.647, 2.975, 7.321], [6.047, 0.08, 5.957], [3.678, 9.43, 10.957], [5.942, 1.275, 8.293], [7.033, 3.394, 11.191], [10.173, 9.781, 5.698], [5.377, 0.031, 9.133], [8.738, 3.546, 5.539], [7.334, 1.821, 11.572], [0.667, 8.96, 8.263], [3.305, 4.766, 13.021], [8.21, 7.289, 12.455], [5.385, 1.46, 12.916], [5.249, 9.195, 18.899], [1.711, 4.351, 21.074], [8.708, 4.345, 21.08], [-0.041, 0.209, 20.782], [-0.036, 6.934, 22.175], [7.213, 8.21, 18.453], [0.909, 8.783, 16.457], [6.962, 5.46, 20.795], [0.134, 9.488, 14.706], [6.962, 0.211, 20.789], [5.213, 5.791, 22.606], [-0.057, 2.931, 20.591], [3.46, 1.681, 22.175], [8.767, 9.333, 18.803], [1.709, 0.541, 22.592], [7.967, 6.564, 17.892], [5.208, 2.979, 22.559], [1.699, 4.259, 18.897], [1.719, 8.234, 22.538], [3.478, 8.183, 20.586], [-0.045, 1.683, 22.174], [5.168, 5.878, 16.31], [3.469, 6.936, 22.174], [3.89, 8.87, 16.537], [8.715, 8.232, 22.552], [2.741, 6.816, 17.869], [1.715, 5.794, 22.598], [1.702, 2.981, 22.541], [5.214, 9.596, 21.07], [8.882, 5.165, 16.81], [8.711, 0.536, 22.6], [3.464, 0.211, 20.78], [5.219, 8.233, 22.55], [6.882, 3.128, 18.491], [5.34, -0.018, 17.086], [5.214, 4.345, 21.082], [3.518, 0.453, 17.855], [1.761, 6.926, 15.982], [3.228, 7.179, 14.558], [3.354, 4.686, 17.86], [5.206, 0.536, 22.597], [9.36, 1.426, 18.358], [-0.132, 6.198, 15.864], [6.958, 1.682, 22.182], [6.482, 8.809, 16.658], [8.71, 9.595, 21.072], [7.385, 3.74, 16.676], [8.717, 5.789, 22.604], [3.468, 2.932, 20.593], [1.547, 9.487, 18.974], [3.466, 5.458, 20.79], [-0.105, 10.271, 17.944], [6.43, 1.337, 17.903], [5.229, 4.238, 18.828], [9.718, 0.136, 16.081], [8.702, 2.979, 22.557], [6.956, 2.929, 20.596], [1.712, 9.6, 21.066], [8.088, 5.514, 14.915], [-0.04, 5.457, 20.789], [3.238, 8.683, 18.459], [-0.035, 1.648, 14.04], [0.06, 2.98, 18.473], [8.762, 4.12, 18.876], [1.769, 0.057, 14.179], [6.127, 7.997, 13.899], [9.47, 6.541, 13.88], [0.785, 7.586, 13.986], [-0.042, 8.182, 20.589], [6.966, 6.936, 22.181], [5.002, 7.595, 15.469], [6.968, 8.18, 20.591], [3.331, 2.741, 17.2], [2.764, 1.581, 17.658], [2.401, 2.224, 13.983], [5.153, 0.701, 15.203], [2.483, 4.989, 16.052], [8.858, 1.074, 12.875], [1.325, 1.41, 14.06], [3.286, 3.742, 14.761], [2.191, 9.388, 11.586], [2.17, 6.404, 13.037], [9.183, 2.015, 15.704], [7.347, 10.018, 12.753], [6.361, 4.7, 15.361], [5.515, 3.921, 11.656], [3.661, 0.545, 13.732], [7.604, 1.818, 14.442], [1.391, 1.47, 17.868]]}, "run_times": ["melt and quench of 2 cells with the learned potential PET-MAD, 64 runs (161 atoms): 2,740 to 5,607 s each on 4 vCPUs (AMD EPYC, Intel Xeon).", "r²SCAN relaxation, 128 runs (161 atoms): 110 to 922 s each on 16 vCPUs (AMD EPYC, Intel Xeon).", "HSE06 single point, 4 runs (161 atoms): 529 to 701 s each on 16 vCPUs (AMD EPYC, Intel Xeon)."]}